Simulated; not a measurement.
{"material": "Pb(111) on TiO₂(101) (rutile structure)", "family": "metal films on oxides and halides", "design": {"metal": "Pb(111)", "substrate": "TiO2(101)"}, "interface": "Pb(111) on TiO₂(101) (rutile structure)", "metal_structure": "fcc", "model": "A clean film on a clean face, at 0 K. It is strained to a common cell with at least six of its atoms to a layer, and never to a smaller one or a multiple of that, even where the two lattices match, so it usually meets the face at many different sites. The work of adhesion is the work to part them, or twice the metal's surface energy if that is less. The contact angle follows from it by the Young–Dupré equation.", "method": "r²SCAN+rVV10 with PAW at 450 eV, in the DFT code. The learned potential PET-MAD searched for the face's reconstruction and the film's placing, and DFT relaxed the lowest that it found, with the ceramic's lower half held and the film's outer layers rigid. There is no dipole correction. Each material's crystal and surface energy, and an insulator's band edges, were calculated once beforehand, and aren't among this design's timed runs.", "check_against_measurements": {"summary": "The work of adhesion was compared with published wetting, mostly read at second hand (Harding 1970, Ogino 1973, Li 1992, Gladkikh 2015, and others). Nearly all is of liquid drops, whose works were divided by 0.78, the median ratio of the liquids' measured tensions to the calculated surface energies. On 46 pairs, changes were 0.73 J/m² off, against 0.84 for predicting none, but changes of substrate alone were no better than predicting none, and Fe, Co and Ni on silica came out about 1 J/m² too low. So the least change is supported only for a change of metal. A single contact angle, fitted to all pairs, does better, at 0.60. Pairs that reacted in the laboratory were left out, though some are allowed here, such as Ti on MgO. The angle was not scored, and the height and the barrier are unchecked. Three pairs that were found later, on Y₂O₃ and BaTiO₃, were missed by 0.4 to 0.6 J/m², and leave those figures nearly as they are. Only 16 of the listed crystals were compared, so the rest are unchecked, as are films of Sb, Bi and compounds.", "properties": {"work of adhesion": {"bar": "missed, with an error in a change of 0.73 J/m² where at most 0.45 was allowed, and 73% of signs right where 80% were needed", "least_change_taken_as_resolved": "0.8 J/m²"}}, "failed": {"a work of adhesion's change between two substrates": "an error in a change of 0.68 J/m², against a bar of 0.45 and 0.60 for predicting no change"}}, "warnings": ["A barrier below about 1 eV may be no barrier at all, since r²SCAN's Fermi level stops near its own conduction edge, which lies up to 0.8 eV below HSE06's.", "There is no Hubbard U, and no spin unless the metal is a magnet, so electrons that pass to the oxide's cations are poorly described."], "work_of_adhesion_J_per_m2": 0.46, "work_to_part_J_per_m2": 0.46, "work_to_part_before_sides_relax_J_per_m2": 0.52, "work_to_part_by_PET_MAD_J_per_m2": 0.3, "given_back_as_sides_relax_J_per_m2": {"film": 0.02, "ceramic": 0.04}, "contact_angle_degrees": 91, "metal_surface_energy_J_per_m2": 0.47, "ceramic_surface_energy_mean_of_both_faces_J_per_m2": 1.44, "first_layer_above_highest_ceramic_atom_angstrom": 2.56, "first_layer_to_nearest_ceramic_atom": {"Pb–O": {"least_angstrom": 2.56, "mean_angstrom": 2.99, "film_atoms": 9, "film_atoms_near_the_least": 3, "near_means_within_angstrom": 0.35}, "Pb–Ti": {"least_angstrom": 3.55, "mean_angstrom": 3.74, "film_atoms": 9, "film_atoms_near_the_least": 6, "near_means_within_angstrom": 0.35}}, "in_the_top_angstrom_of_a_cell_of_the_bare_face": "2 O and 2 Ti", "area_angstrom2": 99.9, "film_principal_strains": [0.0375, 0.0072], "angle_as_laid_between_film_shortest_in_plane_bond_and_face_shortest_repeat_degrees": 30.7, "k_mesh": [3, 3, 1], "electron_barrier_with_HSE06_edges_eV": 0.4, "ceramic_HSE06_gap_on_its_mesh_eV": 3.39, "barrier_range_over_the_middle_atoms_eV": 0.52, "barrier_definition": "The bulk's HSE06 conduction edge, lined up on the electrostatic potential at the slab's middle atoms, less the slab's r²SCAN+rVV10 Fermi level. The range is the span of those atoms' line-ups. That span is between single sites of a thin, relaxed slab, and isn't the mean's error. In 173 test designs the innermost atoms alone moved the mean by at most about 0.25 eV.", "bulk_HSE06_and_r2SCAN_edges_seconds_on_16_CPUs": 7, "structure_relaxed_by_PET_MAD": {"cell_angstrom": [[-5.452, 9.167, 0.0], [-5.452, -9.167, 0.0], [0.0, 0.0, 31.145]], "elements": ["O", "O", "O", "O", "O", "O", "O", "O", "Ti", "Ti", "Ti", "Ti", "Ti", "Ti", "Ti", "Ti", "O", "O", "O", "O", "O", "O", "O", "O", "O", "O", "O", "O", "O", "O", "O", "O", "Ti", "Ti", "Ti", "Ti", "Ti", "Ti", "Ti", "Ti", "O", "O", "O", "O", "O", "O", "O", "O", "O", "O", "O", "O", "O", "O", "O", "O", "Ti", "Ti", "Ti", "Ti", "Ti", "Ti", "Ti", "Ti", "O", "O", "O", "O", "O", "O", "O", "O", "O", "O", "O", "O", "O", "O", "O", "O", "Ti", "Ti", "Ti", "Ti", "Ti", "Ti", "Ti", "Ti", "O", "O", "O", "O", "O", "O", "O", "O", "Pb", "Pb", "Pb", "Pb", "Pb", "Pb", "Pb", "Pb", "Pb", "Pb", "Pb", "Pb", "Pb", "Pb", "Pb", "Pb", "Pb", "Pb", "Pb", "Pb", "Pb", "Pb", "Pb", "Pb", "Pb", "Pb", "Pb", "Pb", "Pb", "Pb", "Pb", "Pb", "Pb", "Pb", "Pb", "Pb"], "positions_angstrom": [[-9.826, -1.323, 5.5], [-4.374, 3.26, 5.5], [-4.374, -5.907, 5.5], [-4.374, -1.323, 5.5], [-7.1, -0.968, 5.5], [-7.1, -5.552, 5.5], [-7.1, 3.615, 5.5], [-1.648, -0.968, 5.5], [-3.099, 4.341, 6.308], [-3.099, -0.242, 6.308], [-8.551, -0.242, 6.308], [-3.099, -4.825, 6.308], [-5.825, -2.05, 6.308], [-5.825, -6.633, 6.308], [-5.825, 2.534, 6.308], [-5.825, 7.117, 6.308], [-7.477, -3.198, 6.947], [-2.025, 1.386, 6.947], [-7.477, 1.386, 6.947], [-2.025, -3.198, 6.947], [-4.751, 5.489, 6.947], [-4.751, 0.906, 6.947], [-10.203, 0.906, 6.947], [-4.751, -3.677, 6.947], [-5.959, -1.374, 7.987], [-5.959, -5.957, 7.987], [-5.959, 3.21, 7.987], [-5.959, 7.793, 7.987], [-8.685, -0.918, 7.987], [-3.234, 3.666, 7.987], [-8.685, 3.666, 7.987], [-3.234, -0.918, 7.987], [-4.836, 4.74, 8.648], [-4.836, 0.157, 8.648], [-10.287, 0.157, 8.648], [-4.836, -4.426, 8.648], [-7.561, -2.449, 8.649], [-2.11, 2.135, 8.649], [-7.561, 2.135, 8.649], [-2.11, -2.449, 8.649], [-3.622, 5.978, 9.462], [-3.622, 1.395, 9.462], [-9.074, 1.395, 9.462], [-3.622, -3.189, 9.462], [-6.348, -3.686, 9.462], [-0.896, 0.897, 9.462], [-6.348, 0.897, 9.462], [-6.348, 5.48, 9.462], [-7.547, -1.397, 10.457], [-2.092, 3.185, 10.456], [-7.545, 3.186, 10.458], [-2.096, -1.399, 10.46], [-10.272, -0.893, 10.457], [-4.822, 3.691, 10.455], [-4.82, -5.478, 10.456], [-4.818, -0.896, 10.455], [-6.339, -4.738, 11.231], [-0.886, -0.162, 11.242], [-6.338, -0.162, 11.222], [-6.336, 4.436, 11.233], [-9.07, -2.133, 11.238], [-3.612, 2.451, 11.225], [-9.061, 2.454, 11.228], [-3.611, -2.142, 11.226], [-5.21, 5.954, 11.929], [-5.207, 1.366, 11.916], [-5.204, -7.804, 11.934], [-5.21, -3.217, 11.925], [-7.932, -3.658, 11.919], [-2.485, 0.925, 11.927], [-7.928, 0.926, 11.924], [-2.49, -3.663, 11.917], [-9.158, -1.382, 12.977], [-3.714, 3.201, 12.97], [-3.713, -5.974, 12.978], [-3.711, -1.391, 12.986], [-6.438, -0.908, 12.976], [-6.434, -5.494, 12.978], [-6.438, 3.679, 12.975], [-0.986, -0.904, 12.976], [-8.089, -4.356, 13.568], [-2.662, 0.213, 13.565], [-8.064, 0.219, 13.564], [-2.646, -4.353, 13.573], [-5.363, 6.643, 13.59], [-5.366, 2.08, 13.553], [-5.358, -7.096, 13.57], [-5.364, -2.524, 13.574], [-6.8, -3.266, 14.449], [-1.348, 1.315, 14.46], [-6.788, 1.321, 14.447], [-6.814, 5.91, 14.432], [-4.073, 5.546, 14.443], [-4.075, 0.982, 14.444], [-9.511, 0.973, 14.464], [-4.089, -3.631, 14.454], [-12.565, -4.881, 17.13], [-9.049, 1.32, 16.971], [-16.28, 1.177, 17.058], [-10.821, -1.669, 17.208], [-12.67, 7.316, 17.055], [-14.41, -1.792, 17.085], [-14.522, 4.292, 17.128], [-10.767, 4.382, 16.97], [-12.6, 1.36, 16.994], [-14.458, -3.882, 19.766], [-10.823, 2.284, 19.839], [-12.629, -6.937, 19.845], [-12.664, -0.756, 19.852], [-8.985, -0.765, 19.842], [-16.283, -0.851, 19.796], [-10.828, -3.835, 19.836], [-12.639, 5.273, 19.778], [-14.492, 2.228, 19.867], [-10.834, 6.243, 22.784], [-12.652, 3.188, 22.784], [-9.017, 3.188, 22.784], [-14.469, 0.132, 22.784], [-10.834, 0.132, 22.784], [-7.2, 0.132, 22.784], [-12.652, -2.924, 22.784], [-9.017, -2.924, 22.784], [-10.834, -5.979, 22.784], [-12.652, -4.961, 25.645], [-9.017, 1.15, 25.645], [-16.286, 1.15, 25.645], [-10.834, -1.905, 25.645], [-12.652, 7.262, 25.645], [-14.469, -1.905, 25.645], [-14.469, 4.206, 25.645], [-10.834, 4.206, 25.645], [-12.652, 1.15, 25.645]]}, "structure_relaxed_by_DFT": {"cell_angstrom": [[-5.452, 9.167, 0.0], [-5.452, -9.167, 0.0], [0.0, 0.0, 31.145]], "elements": ["O", "O", "O", "O", "O", "O", "O", "O", "Ti", "Ti", "Ti", "Ti", "Ti", "Ti", "Ti", "Ti", "O", "O", "O", "O", "O", "O", "O", "O", "O", "O", "O", "O", "O", "O", "O", "O", "Ti", "Ti", "Ti", "Ti", "Ti", "Ti", "Ti", "Ti", "O", "O", "O", "O", "O", "O", "O", "O", "O", "O", "O", "O", "O", "O", "O", "O", "Ti", "Ti", "Ti", "Ti", "Ti", "Ti", "Ti", "Ti", "O", "O", "O", "O", "O", "O", "O", "O", "O", "O", "O", "O", "O", "O", "O", "O", "Ti", "Ti", "Ti", "Ti", "Ti", "Ti", "Ti", "Ti", "O", "O", "O", "O", "O", "O", "O", "O", "Pb", "Pb", "Pb", "Pb", "Pb", "Pb", "Pb", "Pb", "Pb", "Pb", "Pb", "Pb", "Pb", "Pb", "Pb", "Pb", "Pb", "Pb", "Pb", "Pb", "Pb", "Pb", "Pb", "Pb", "Pb", "Pb", "Pb", "Pb", "Pb", "Pb", "Pb", "Pb", "Pb", "Pb", "Pb", "Pb"], "positions_angstrom": [[-9.826, -1.323, 5.5], [-4.374, 3.26, 5.5], [-4.374, -5.907, 5.5], [-4.374, -1.323, 5.5], [-7.1, -0.968, 5.5], [-7.1, -5.552, 5.5], [-7.1, 3.615, 5.5], [-1.648, -0.968, 5.5], [-3.099, 4.341, 6.308], [-3.099, -0.242, 6.308], [-8.551, -0.242, 6.308], [-3.099, -4.825, 6.308], [-5.825, -2.05, 6.308], [-5.825, -6.633, 6.308], [-5.825, 2.534, 6.308], [-5.825, 7.117, 6.308], [-7.477, -3.198, 6.947], [-2.025, 1.386, 6.947], [-7.477, 1.386, 6.947], [-2.025, -3.198, 6.947], [-4.751, 5.489, 6.947], [-4.751, 0.906, 6.947], [-10.203, 0.906, 6.947], [-4.751, -3.677, 6.947], [-5.959, -1.374, 7.987], [-5.959, -5.957, 7.987], [-5.959, 3.21, 7.987], [-5.959, 7.793, 7.987], [-8.685, -0.918, 7.987], [-3.234, 3.666, 7.987], [-8.685, 3.666, 7.987], [-3.234, -0.918, 7.987], [-4.836, 4.74, 8.648], [-4.836, 0.157, 8.648], [-10.287, 0.157, 8.648], [-4.836, -4.426, 8.648], [-7.561, -2.449, 8.649], [-2.11, 2.135, 8.649], [-7.561, 2.135, 8.649], [-2.11, -2.449, 8.649], [-3.622, 5.978, 9.462], [-3.622, 1.395, 9.462], [-9.074, 1.395, 9.462], [-3.622, -3.189, 9.462], [-6.348, -3.686, 9.462], [-0.896, 0.897, 9.462], [-6.348, 0.897, 9.462], [-6.348, 5.48, 9.462], [-7.543, -1.405, 10.424], [-2.087, 3.181, 10.42], [-7.539, 3.182, 10.422], [-2.09, -1.407, 10.424], [-10.267, -0.888, 10.423], [-4.817, 3.701, 10.423], [-4.815, -5.47, 10.424], [-4.813, -0.89, 10.421], [-6.345, -4.727, 11.228], [-0.891, -0.154, 11.234], [-6.345, -0.154, 11.218], [-6.343, 4.453, 11.232], [-9.077, -2.148, 11.239], [-3.618, 2.445, 11.221], [-9.063, 2.446, 11.226], [-3.617, -2.154, 11.226], [-5.216, 5.968, 11.918], [-5.21, 1.378, 11.9], [-5.206, -7.794, 11.914], [-5.214, -3.205, 11.911], [-7.936, -3.669, 11.912], [-2.486, 0.916, 11.912], [-7.93, 0.917, 11.911], [-2.494, -3.672, 11.912], [-9.139, -1.372, 12.946], [-3.695, 3.207, 12.937], [-3.699, -5.967, 12.95], [-3.696, -1.381, 12.949], [-6.42, -0.912, 12.947], [-6.418, -5.502, 12.946], [-6.422, 3.675, 12.943], [-0.971, -0.906, 12.947], [-8.09, -4.373, 13.583], [-2.661, 0.198, 13.567], [-8.068, 0.203, 13.57], [-2.645, -4.373, 13.59], [-5.368, 6.668, 13.606], [-5.368, 2.102, 13.553], [-5.362, -7.077, 13.568], [-5.366, -2.501, 13.581], [-6.787, -3.275, 14.416], [-1.337, 1.309, 14.416], [-6.773, 1.315, 14.406], [-6.801, 5.903, 14.4], [-4.065, 5.555, 14.402], [-4.063, 0.996, 14.404], [-9.498, 0.986, 14.42], [-4.076, -3.613, 14.413], [-12.565, -5.026, 17.016], [-9.076, 1.321, 16.942], [-16.281, 1.121, 16.963], [-10.805, -1.63, 17.051], [-12.69, 7.395, 16.969], [-14.452, -1.784, 16.997], [-14.519, 4.139, 17.022], [-10.837, 4.302, 16.921], [-12.593, 1.279, 16.954], [-14.459, -3.918, 19.625], [-10.84, 2.276, 19.791], [-12.616, -6.963, 19.766], [-12.637, -0.816, 19.727], [-9.021, -0.776, 19.724], [-16.289, -0.862, 19.699], [-10.816, -3.889, 19.653], [-12.661, 5.27, 19.654], [-14.481, 2.185, 19.792], [-10.829, 6.268, 22.609], [-12.646, 3.212, 22.609], [-9.012, 3.212, 22.609], [-14.464, 0.157, 22.609], [-10.829, 0.157, 22.609], [-7.195, 0.157, 22.609], [-12.646, -2.899, 22.609], [-9.012, -2.899, 22.609], [-10.829, -5.954, 22.609], [-12.646, -4.936, 25.469], [-9.012, 1.175, 25.469], [-16.281, 1.175, 25.469], [-10.829, -1.88, 25.469], [-12.646, 7.286, 25.469], [-14.464, -1.88, 25.469], [-14.464, 4.231, 25.469], [-10.829, 4.231, 25.469], [-12.646, 1.175, 25.469]]}, "run_times": ["search of a film's placings with PET-MAD (132 atoms): 72 s on 16 vCPUs (AMD EPYC).", "r²SCAN+rVV10 relaxation of a slab, 5 runs (36 to 132 atoms): 59 to 388 s each on 16 vCPUs (AMD EPYC, Intel Xeon).", "r²SCAN+rVV10 levels of a slab (132 atoms): 194 s on 16 vCPUs (Intel Xeon)."]}